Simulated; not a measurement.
{"formula": "V2InC", "space_group": "R-3m", "property": "optical response and colour of a metal", "method": {"name": "r²SCAN", "program": "dft", "known_error": "In our tests on 21 metals, its reflectance near 633 nm missed the measured one by 4 percentage points in the median, but by 19 to 28 in copper, TiN and AuAl₂, and in an earlier test by 38 in VN."}, "notes": ["The spectrum is that of independent particles, without local fields or spin–orbit coupling. The free electrons' damping isn't calculated, but taken as 0.1 eV. The transitions between bands are smeared by 0.1 eV, and their lifetimes, which would smooth peaks and dips, are left out.", "A reflectance is a flat surface's at normal incidence, and the colour is that of its mirror reflection in daylight. They and ε are means over polarisations. The film is free-standing and has that mean ε, and the sunlight is AM1.5G. The sphere is far smaller than the wavelength, and a value for a range is a mean over photon energy.", "These are the figures of the magnetic order that is given, and can change much with that order. The plasma energy and colour can be far off if the moments are false. Its magnetic order, with its orbitals, has less symmetry than the structure, and so adds to any difference between polarisations. Domains, or warmth, would average that part out.", "The lowest plasmon is taken as the first energy at which ε₁ rises through zero with an ε₂ under 2, or under 5 if that zero is sharp. The strongest peak of energy loss can lie far higher. Over 8 eV ε₁ often grazes zero, so the plasmon can be many eV wide, and another zero could have counted. Its energy hasn't been tested against measurement."], "caution": "The crystal's structure or ground state is in some doubt; see the notes after the results.", "values": {"unscreened_plasma_energy_of_free_electrons_eV": 3.06, "polarisation_of_plasmon_and_onset": "across c", "lowest_plasmon_eV": 12.82, "interband_onset_eV": null, "reflectance_percent": {"450 nm": 53, "550 nm": 53, "633 nm": 53, "650 nm": 53}, "permittivity_at_633_nm": {"ε1": 7.0, "ε2": 24}, "interband_ε2": {"0.5 eV": 66, "0.75 eV": 37, "1 eV": 32, "1.25 eV": 24, "1.5 eV": 22, "2 eV": 24, "3 eV": 15, "5 eV": 11}, "colour_CIELAB": {"L*": 78, "a*": 0, "b*": 0, "C*": 0}, "sunlight_absorbed_by_an_opaque_piece_percent": 45, "daylight_through_a_10_nm_film_percent": 19, "width_of_hyperbolic_range_eV": null, "absorption_of_a_small_sphere_in_water_um2_per_um3": {"400 to 700 nm": 12, "700 to 1350 nm": 4.9}, "mean_interband_ε2_from_800_to_2500_nm": 33}, "structure": {"cell": {"a": 3.017, "c": 20.419}, "sites": [["V", "6c", 0, 0, 0.2179], ["In", "3a", 0, 0, 0], ["C", "3b", 0, 0, 0.5]], "relaxed_in": "r²SCAN", "starting_structure": "a calculated one from the Alexandria database"}, "ground_state": {"method": "r²SCAN", "program": "dft", "energy_above_hull_meV_per_atom": 38, "magnetic_order": "antiferromagnetic"}, "notes_on_the_results": {"notes": ["The free electrons' plasma energy is 3.06 eV (3.1 across c and 2.9 along c). The plasmon is given for light polarised across c, where the crystal conducts best. That polarisation's ε₁ first rises through zero at 0.42 eV, but with an ε₂ of 83 that is too damped to count as a plasmon. The lowest zero that is sharp, or has little loss, is the plasmon at 12.82 eV.", "Up to 8 eV, the mean ε₂ of the transitions between bands has local peaks of 16 at 4.4 eV and 13 at 5.7 eV. For light polarised across c, the ε₂ of the transitions between bands is already over 1 at 0.3 eV, the lowest energy that is looked at, so no onset is given. A clear window, in which it stays under 1 just above the plasmon, is looked for only where the plasmon lies under 5 eV.", "At 633 nm, depending on the polarisation, it reflects 54% across c and 51% along c, a contrast of 4 points by the unrounded values.", "The absorption of a small sphere of it in water has no strong, clear peak between 0.5 and 5 eV, but rises to 48 μm² per μm³ by 5 eV. The sphere's plasmon needs ε₁ near −3.5 and a small ε₂.", "From 0.35 eV to 1.08 eV, ε₁ is negative for one polarisation and positive for another, and that is the widest of several such stretches. But to count as hyperbolic it has to be larger in size than ε₂ in both, and no such range is 0.05 eV wide. Within that stretch it comes nearest at 0.84 eV, where ε is 6.7 + 40i across c and −5.9 + 29i along c.", "The order of its spins splits polarisations that the structure makes alike, so its contrast between polarisations and any hyperbolic range may owe something to that order, and aren't given as values.", "The remaining notes are on the crystal's structure and ground state.", "The crystal lies 38 meV per atom above another structure of this formula, one from the Materials Project in space group P6_3/mmc.", "DFT often gives a metal weak moments that the real one lacks, so this one's may not be real.", "In its magnetic order, a distortion strains the crystal by up to 0.5% and shifts atoms by up to 0.01 Å, which is averaged out in the structure that is given."]}, "run_times": {"this_property": ["r²SCAN single point with independent-particle optics (8 atoms, 2,662 k-points, 99 bands, k·p interpolation between the k-points, spin-polarised): 3.2 min on 16 vCPUs (Intel Xeon)."]}}